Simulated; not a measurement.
{"formula": "Y5Te2", "space_group": "C2/c", "property": "magnetic ground state among collinear orders", "method": {"name": "r²SCAN+rVV10", "program": "dft", "known_error": "On metals with no moment on V to Ni or in an f shell in our tests, it told rightly whether a magnet has a net moment or is an antiferromagnet in 4 of 7, gave moments to 7 of 18 that have no magnetic order, and made weak magnets' moments several times too large. Its competing phases and elements may have used any of our builds. Put on one zero, their energies agreed within 0.13 meV per atom in nine of ten, but about one magnetic run in fifty ended in another state."}, "notes": ["The moments are spins alone, and a site's is that within a sphere whose radius is about 0.4 of its atom's shortest bond.", "A label such as Y2 counts that element's sites, in the structure's order.", "The values leave out spin–orbit coupling."], "values": {"magnetic_order": "antiferromagnetic", "kind_of_order_is_decided_in_this_method": false, "net_moment_μB_per_formula_unit": 0.0, "site_moments_μB": {"Y2": [0.07, -0.07], "Y3": [0.14, -0.14]}}, "structure": {"cell": {"a": 16.757, "b": 7.001, "c": 7.364, "beta": 95.81}, "sites": [["Y", "4e", 0, 0.1357, 0.25], ["Y", "8f", 0.0989, 0.4294, 0.9385], ["Y", "8f", 0.2231, 0.1326, 0.2887], ["Te", "8f", 0.1087, 0.1704, 0.6043]], "relaxed_in": "r²SCAN+rVV10", "starting_structure": "a calculated one from the Alexandria database"}, "ground_state": {"method": "r²SCAN+rVV10", "program": "dft", "energy_above_hull_meV_per_atom": null}, "notes_on_the_results": {"notes": ["The magnetic order is undecided, since the lowest states are too close to rank with confidence. The values are for one of them. The spin density's absolute value adds up to 1.77 μB per formula unit, and the moments within atomic spheres, without their signs, to 0.42. Before it's relaxed, this state lies 3.4 meV per atom below the one without spin, and 3.4 on a finer k-mesh. DFT often gives a metal weak moments that the real one lacks, so this one's may not be real.", "This is the lowest state found from 20 collinear starts. The lowest ferrimagnetic state lies level with this one, with the full k-points and before either is relaxed.", "The energy above the hull has no value, since the competing phases weren't searched for spins that no one atom holds, which could lower them too. The crystal's state without spin lies at least 99 meV per atom above the hull, by our list of measured and predicted phases in the same method, and perhaps much more."]}}